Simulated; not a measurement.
{"formula": "W10O29", "space_group": "P2/m", "property": "surface energy and work function", "of": {"face": "(1 0 -1)", "terminations": ["O, with O at 0.31 Å, O at 0.60 Å, O at 0.86 Å, WO at 1.01 Å, O at 1.16 Å, O at 1.29 Å, WO at 1.40 Å, O at 1.57 Å, W at 1.66 Å, O at 1.75 Å, WO at 1.89 Å, WO at 2.10 Å and O at 2.23 Å beneath it as cut", "O, with O at 0.28 Å, O at 0.55 Å, WO at 0.69 Å, O at 0.84 Å, O at 0.98 Å, WO at 1.08 Å, O at 1.26 Å, W at 1.34 Å, O at 1.44 Å, WO at 1.58 Å, WO at 1.79 Å and 2 O at 1.95 Å beneath it as cut"]}, "method": {"name": "r²SCAN on a slab", "program": "dft", "known_error": "In our r²SCAN tests, work functions were 0.2 eV too low on average and up to 0.7 (37 faces of 16 crystals), and five elements' mean surface energies within 21% of measurement; compounds' are untested."}, "notes": ["The surface stress is rough: in our test on one face of a metal, it went from 0.8 to 1.9 N/m with the mesh and the thickness.", "The cut breaks 7.2 W–O (1.89 to 1.98 Å) bonds per nm², for the two new faces together.", "The slab's two sides differ, so its energy and stress are their means, and any pair of numbers is in the order of the terminations.", "The slab's atoms weren't shaken in DFT, so any distortion that orders the orbitals at the face may have been missed. In our tests with a U on six faces whose ions have a choice of orbitals, shaking lowered two surface energies, by 12 and 23%.", "The slab is bare and stoichiometric. A learned potential (PET-OMat) chose its cut and starting positions, from which r²SCAN relaxed it, with its middle held. A reconstruction may have been missed, and no other thickness was tried.", "The values leave out spin–orbit coupling."], "caution": "Some of these results are doubtful; see the notes after them.", "values": {"mean_surface_energy_J_per_m2": 0.97, "work_function_eV": [5.71, 4.89], "mean_tensile_surface_stress_averaged_over_directions_N_per_m": 2.9, "outer_atoms_move_out_from_slab_middle_A": [{"O": 0.12}, {"O": 0.19}]}, "structure": {"cell": {"a": 12.075, "b": 3.776, "c": 23.702, "beta": 94.38}, "sites": [["W", "2m", 0.0167, 0, 0.824], ["W", "2m", 0.1133, 0, 0.329], ["W", "2m", 0.1441, 0, 0.9739], ["W", "2m", 0.1767, 0, 0.6195], ["W", "2m", 0.2345, 0, 0.4856], ["W", "2m", 0.2728, 0, 0.1232], ["W", "2m", 0.308, 0, 0.7735], ["W", "2m", 0.3999, 0, 0.2755], ["W", "2m", 0.4351, 0, 0.9254], ["W", "2m", 0.4748, 0, 0.5683], ["O", "1a", 0, 0, 0], ["O", "1d", 0.5, 0, 0], ["O", "2m", 0.0359, 0, 0.6385], ["O", "2m", 0.0506, 0, 0.2591], ["O", "2m", 0.0827, 0, 0.8956], ["O", "2m", 0.1248, 0, 0.5321], ["O", "2m", 0.1254, 0, 0.1538], ["O", "2m", 0.1626, 0, 0.7909], ["O", "2m", 0.1706, 0, 0.4164], ["O", "2m", 0.2089, 0, 0.0507], ["O", "2m", 0.251, 0, 0.6869], ["O", "2m", 0.2582, 0, 0.3122], ["O", "2m", 0.2915, 0, 0.9486], ["O", "2m", 0.3209, 0, 0.5745], ["O", "2m", 0.3341, 0, 0.2061], ["O", "2m", 0.37, 0, 0.8449], ["O", "2m", 0.4013, 0, 0.4792], ["O", "2m", 0.4171, 0, 0.1029], ["O", "2m", 0.4558, 0, 0.7428], ["O", "2m", 0.4664, 0, 0.3621], ["O", "2n", 0.0193, 0.5, 0.818], ["O", "2n", 0.1127, 0.5, 0.3382], ["O", "2n", 0.1449, 0.5, 0.9733], ["O", "2n", 0.1805, 0.5, 0.6107], ["O", "2n", 0.2534, 0.5, 0.4886], ["O", "2n", 0.2703, 0.5, 0.1282], ["O", "2n", 0.3089, 0.5, 0.7661], ["O", "2n", 0.4009, 0.5, 0.2844], ["O", "2n", 0.4374, 0.5, 0.9226], ["O", "2n", 0.4737, 0.5, 0.562]], "relaxed_in": "r²SCAN", "starting_structure": "a measured one from the Crystallography Open Database", "slab": {"atoms": 78, "thickness_A": 11.1, "surface_cell": {"a": 3.78, "b": 25.77, "gamma": 90.0}}}, "ground_state": {"method": "r²SCAN", "program": "dft", "energy_above_hull_meV_per_atom": 4, "magnetic_order": "none"}, "notes_on_the_results": {"notes": ["In r²SCAN+U (U = 3 eV on W) the crystal is a metal. Here it's relaxed and cut without the U, which our slabs keep only for closed shells, or for magnets with a clear gap. The slab's d or f electrons may still have settled in other orbitals than the crystal's, which isn't checked directly.", "Another cut of this face gives 0.89 J/m², as the mean of its two sides.", "The remaining notes are on the crystal's structure and ground state.", "The ground state's Fermi level lies about 0.6 eV above a gap of about 1.2 eV, with 4 electrons between them for every 78 atoms."]}, "run_times": {"this_property": ["The learned potential PET-OMat, first guess at the structure, which DFT may not use (78 atoms): 28 s on 4 vCPUs (AMD EPYC).", "The learned potential PET-OMat, screening and relaxations of candidate slabs, 4 runs: from 3.3 min (at most 112 atoms, 1 face) to 16 min (at most 200 atoms, 7 faces) on 16 vCPUs, summing to 31 min.", "r²SCAN relaxation in a fixed cell, 6 runs (78 atoms, cell with vacuum): from 2.5 min (30 k-points, 11 steps) to 12 min (20 k-points, 9 steps) on 16 vCPUs, summing to 33 min.", "r²SCAN single point, 9 runs (78 atoms): from 81 s (45 k-points, cell with vacuum) to 6.5 min (270 k-points) on 16 vCPUs, summing to 29 min.", "Together these used 25 vCPU-hours.", "These runs were for 6 cuts of its faces together."]}}